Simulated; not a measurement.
{"formula": "HfZrAs2", "space_group": "P-6m2", "property": "relaxed structure and formation energy", "method": {"name": "r²SCAN", "program": "dft", "known_error": "On compounds other than oxides and halides in our tests, it missed measured formation enthalpies by 0.06 eV per atom and volumes by 1.6% on average. Its competing phases and elements may have used any of our builds. Put on one zero, their energies agreed within 0.13 meV per atom in nine of ten, but about one magnetic run in fifty ended in another state."}, "notes": ["A learned potential took the relaxation's first steps, and DFT finished it. No distortion of lower symmetry was looked for, except any that an order of spins or orbitals brings, so the crystal may be unstable against one.", "The values with spin–orbit coupling rest on a further run, with no atom moved. All the others leave it out.", "The hull is built from a list of measured and predicted phases of these elements, in the same method. Most of those were relaxed by a learned potential and then loosely by DFT, which in a few left the potential's cell as it was.", "In our tests the cohesive energies of 22 transition metals missed by 0.4 eV per atom on average, and a compound carries its elements' errors in proportion.", "The states at the Fermi level are averaged over about 0.1 eV.", "A label such as As1 counts that element's sites, in the structure's order.", "The formation energy is relative to hcp Hf, ω-Zr (lower in r²SCAN than its usual form) and black As (not its usual form)."], "structure": {"cell": {"a": 3.813, "c": 12.789}, "sites": [["Hf", "2g", 0, 0, 0.3684], ["Zr", "2h", "1/3", "2/3", 0.1344], ["As", "1a", 0, 0, 0], ["As", "1d", "1/3", "2/3", 0.5], ["As", "2i", "2/3", "1/3", 0.2537]], "relaxed_in": "r²SCAN", "before_relaxation": {"source": "a calculated one from the Open Quantum Materials Database", "space_group": "P-6m2", "cell": {"a": 3.818, "c": 12.87}, "sites": [["Hf", "2g", 0, 0, 0.3681], ["Zr", "2h", "1/3", "2/3", 0.1347], ["As", "1a", 0, 0, 0], ["As", "1d", "1/3", "2/3", 0.5], ["As", "2i", "2/3", "1/3", 0.2536]]}}, "values": {"formation_energy_eV_per_atom": -1.244, "energy_above_hull_meV_per_atom": 0, "cohesive_energy_eV_per_atom": 5.69, "band_gap_eV": 0.0, "states_at_fermi_level_per_eV_per_atom": 0.31, "unenhanced_sommerfeld_coefficient_mJ_per_K2_per_mol_of_atoms": 0.74, "density_g_per_cm3": 8.65, "volume_Å3_per_atom": 20.13, "magnetic_order": "none", "formation_energy_with_spin_orbit_eV_per_atom": -1.244, "band_gap_with_spin_orbit_eV": 0.0, "states_at_fermi_level_with_spin_orbit_per_eV_per_atom": 0.3, "dimensions_of_bonding": 3, "is_polar": false, "nearest_neighbours_Å": {"Hf–As": 2.65, "Zr–As": 2.68}, "neighbours": {"Hf": "6 As (3 at 2.65 and 3 at 2.77 Å), 1 Hf at 3.37 Å and 3 Zr at 3.71 Å [HfAs₆ octahedron]", "Zr": "6 As (3 at 2.68 and 3 at 2.79 Å), 1 Zr at 3.44 Å and 3 Hf at 3.71 Å [ZrAs₆ octahedron]", "As1": "6 Zr at 2.79 Å", "As2": "6 Hf at 2.77 Å", "As3": "3 Hf at 2.65 Å and 3 Zr at 2.68 Å"}, "lowest_mixture_of_other_formulas": [{"formula": "Hf3ZrAs4", "space_group": "P3m1", "share_of_atoms": 0.5, "formation_energy_eV_per_atom": -1.198, "structure_is_from": "OQMD"}, {"formula": "HfZr3As4", "space_group": "P3m1", "share_of_atoms": 0.5, "formation_energy_eV_per_atom": -1.288, "structure_is_from": "OQMD"}], "energy_above_that_mixture_meV_per_atom": 0}, "notes_on_the_results": {"notes": ["Through its 6 As, Hf shares a face with 1 Hf, edges with 6 Hf and 3 Zr, and corners with 6 Hf (Hf–As–Hf 133°) and 3 Zr. Through its 6 As, Zr shares a face with 1 Zr, edges with 3 Hf and 6 Zr, and corners with 3 Hf and 6 Zr (Zr–As–Zr 134°).", "Another structure of this formula, one from OQMD in space group P6_3mc, lies 2 meV per atom below the crystal, which counts as a tie, and has nearly the same volume.", "No lower state came from starting with parallel or opposed spins."]}, "run_times": {"relaxation_and_ground_state": ["The learned potential PET-MAD, first guess at the structure, which DFT may not use (8 atoms): 15 s on 4 vCPUs (AMD EPYC).", "r²SCAN single point, 11 runs: from 10 s (8 atoms, 243 k-points, light settings) to 92 s (16 atoms, 162 k-points, spin-polarised, light settings) on 4 vCPUs (Intel Xeon), summing to 4.9 min.", "r²SCAN single point, 2 runs (16 atoms, spin-polarised, light settings): 25 s (150 k-points) and 40 s (200 k-points) on 16 vCPUs (Intel Xeon).", "r²SCAN relaxation (8 atoms, 300 k-points, 4 steps): 44 s on 4 vCPUs (Intel Xeon).", "r²SCAN single point with band energies (8 atoms, 300 k-points, bands at 152 k-points): 56 s on 4 vCPUs (Intel Xeon).", "r²SCAN single point with density of states (8 atoms, 192 k-points, 1,536-point k-mesh for the density of states): 40 s on 4 vCPUs (Intel Xeon).", "r²SCAN+SOC single point with density of states (8 atoms, 192 k-points, 1,536-point k-mesh for the density of states): 17 s on 16 vCPUs (AMD EPYC).", "Together these used 52 vCPU-minutes."]}}